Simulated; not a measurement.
{"formula": "AgCu3S2", "space_group": "Ibam", "property": "spin–orbit splittings at the band edges", "method": {"name": "r²SCAN with spin–orbit coupling", "program": "dft", "known_error": "In our tests on 11 semiconductors with no atom heavier than tellurium, r²SCAN's split-off energies were typically 5% under the measured ones (in Carrier and Wei, arXiv:cond-mat/0403409), while its gaps are usually too narrow, and its spin splittings have had only one test against measurement (Sakano et al., arXiv:1205.3005)."}, "notes": ["The bands, and so the gap, were made self-consistent with spin–orbit coupling, with no atom moved.", "The crystal has an inversion, which with time reversal keeps every level twofold, so no band's spins are split.", "Coordinates of k are in the reciprocal axes of the conventional cell.", "The remaining notes are on the crystal's structure and ground state.", "r²SCAN puts Cu's and Ag's filled d levels too high, so such a compound's gap is typically 0.6 to 1.1 eV too narrow, and can close."], "values": {"r²SCAN_gap_without_the_coupling_eV": 0.95, "r²SCAN_gap_with_the_coupling_eV": 0.94, "valence_top_at": "zone-boundary point k = (0.5, 0.5, 0)", "conduction_bottom_at": "Γ", "valence_spin_splitting_meV": 0, "valence_spin_splitting_coefficient_α_eV_Å": 0, "conduction_spin_splitting_meV": 0, "conduction_spin_splitting_coefficient_α_eV_Å": 0}, "structure": {"cell": {"a": 7.308, "b": 9.159, "c": 6.811}, "sites": [["Ag", "4a", 0, 0, 0.25], ["Cu", "4d", 0.5, 0, 0], ["Cu", "8e", 0.25, 0.25, 0.25], ["S", "8j", 0.2428, 0.1091, 0]], "relaxed_in": "r²SCAN", "starting_structure": "a calculated one from the Alexandria database"}, "ground_state": {"method": "r²SCAN", "program": "dft", "energy_above_hull_meV_per_atom": 92, "magnetic_order": "none"}, "notes_on_the_results": {"notes": ["Without the coupling, neither edge is a threefold level that lies clear of the other bands, so no split-off energy is given."]}, "run_times": {"this_property": ["r²SCAN+SOC single point with band energies (12 atoms, 4×4×4 k-mesh, with a search for the band edges over many further k-points): 16 s on 16 vCPUs (AMD EPYC)."]}}